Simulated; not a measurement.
{"formula": "PrYbSe3", "space_group": "Cmcm", "property": "lattice thermal conductivity", "of": {"temperature_K": 600}, "method": {"name": "the phonons' Boltzmann equation with three-phonon, four-phonon and isotope scattering but none by electrons or spins, and wave-like tunnelling between branches, on forces from r²SCAN+rVV10", "program": "Our DFT code, phono3py 4.13 and FourPhonon 1.3, with our own scripts for the force constants", "known_error": "In our test on six metals, against the lattice's part in published calculations that have the electrons' scattering, three came within 15% and three were about 2 to 4 times too high, and four carbides and nitrides that we checked for their high values were 4 to 9 times too high."}, "notes": ["The conductivity is a mean over directions, for the perfect lattice as it is at 0 K, whether or not that survives to this temperature.", "The force constants were fitted to the forces in 64 randomly displaced supercells, without the long-range forces of Born charges, which need a gap.", "The strongest bonds set the cubic forces' share, which says little of a loosely held atom.", "The carriers' medians are weighted by the heat that each mode carries, and that of the free path needn't be the product of the other two. These medians follow whichever modes still carry the heat, so more scattering can raise them.", "Branches are counted from the lowest at each wavevector.", "The phonons' mesh has 1,050 wavevectors, and a listed mode's share of the heat is that of all its equivalent wavevectors together. The modes nearest Γ also stand for the longer waves that the mesh misses, so their shares, and those of the lowest frequencies, depend on the mesh. The four-phonon rates are sampled at random, so the lifetime and share of a mode that is scattered mostly that way can be far off.", "Tunnelling between branches is in the conductivity, and is left out of the shares of the heat and of the medians.", "The 4f levels of Pr, which scatter phonons and hold heat in a real crystal, are left out.", "An element's sites are numbered in the order in which the structure lists them.", "The heat capacity and the diffusivity too are the vibrations' alone.", "The supercells' electrons are smeared by 0.2 eV, which weakens any anomaly that comes from the Fermi surface.", "Wavevectors q are in the reciprocal axes of the conventional cell.", "Our tests of these vibrations against measurement had no crystal with a partly filled 4f shell in the core.", "The values leave out spin–orbit coupling.", "The remaining notes are on the crystal's structure and ground state.", "Pr is calculated as trivalent, with its 4f electrons held in the core, so their moment and levels are left out. Its PAW file is pslibrary's, regenerated with an added f projector that was set by agreement with VASP.", "r²SCAN binds trivalent Yb too weakly, by about 0.6 eV for each Yb atom beyond its usual error, and divalent YbCl₂ by 0.4, in our tests against measurement. It also puts Yb's filled 4f levels too high, which narrows the gap of a compound of divalent Yb or closes it.", "The ground state's values with spin–orbit coupling are our DFT code's without it, plus the changes that VASP finds in r²SCAN, since our DFT code can't add it with our PAW files that hold 4f electrons in the core.", "r²SCAN+rVV10 can give a metal moments that are too large, or that the real one lacks, and can choose the wrong order."], "caution": "Some of these results are doubtful; see the notes after them.", "values": {"conductivity_W_per_m_K": 1.1, "conductivity_by_axis_W_per_m_K": {"a": 1.6, "b": 0.78, "c": 0.82}, "isotopically_pure_conductivity_W_per_m_K": 1.1, "conductivity_in_100_nm_grains_W_per_m_K": 0.9, "conductivity_by_axis_within_one_100_nm_grain_W_per_m_K": {"a": 1.3, "b": 0.64, "c": 0.74}, "frequency_below_which_heat_is_carried_in_100_nm_grains_cm-1": {"50%": 52, "90%": 129}, "percent_of_heat_by_the_lowest_three_branches_in_100_nm_grains": 53, "lattice_thermal_diffusivity_mm2_per_s": 0.67, "isochoric_heat_capacity_MJ_per_m3_K": 1.56, "heat_carriers": {"median_free_path_nm": 6.1, "median_speed_km_per_s": 1.7, "median_lifetime_ps": 3.7, "percent_of_heat_capacity_that_carries_half_the_heat": 2.1}, "frequency_below_which_heat_is_carried_cm-1": {"50%": 46, "90%": 124}, "percent_of_heat_by_frequency_cm-1": {"0 to 20": 16, "20 to 40": 28, "40 to 60": 21, "60 to 80": 12, "80 to 100": 7, "100 to 120": 5, "120 to 140": 6, "140 to 160": 3, "over 160": 2}, "percent_of_heat_by_branch": {"1": 15, "2": 20, "3": 25, "4": 4, "5": 5, "6": 3, "7 to 30": 28}, "modes_that_carry_the_most_heat": [{"branch": 3, "at": "q = (1/15, 0, 0)", "equivalent_wavevectors": 2, "frequency_cm-1": 23, "speed_km_per_s": 4.1, "lifetime_ps": 37, "percent_of_heat": 4.3}, {"branch": 3, "at": "q = (0, 1/5, 0)", "equivalent_wavevectors": 2, "frequency_cm-1": 17, "speed_km_per_s": 3.3, "lifetime_ps": 49, "percent_of_heat": 3.3}, {"branch": 2, "at": "q = (1/15, 1/5, 0)", "equivalent_wavevectors": 4, "frequency_cm-1": 15, "speed_km_per_s": 2.0, "lifetime_ps": 63, "percent_of_heat": 2.7}, {"branch": 3, "at": "q = (1/15, 1/5, 0)", "equivalent_wavevectors": 4, "frequency_cm-1": 29, "speed_km_per_s": 3.8, "lifetime_ps": 15, "percent_of_heat": 2.3}, {"branch": 3, "at": "q = (1/15, 0, 1/7)", "equivalent_wavevectors": 4, "frequency_cm-1": 28, "speed_km_per_s": 3.8, "lifetime_ps": 12, "percent_of_heat": 1.9}, {"branch": 3, "at": "q = (1/15, 1/5, 1/7)", "equivalent_wavevectors": 8, "frequency_cm-1": 34, "speed_km_per_s": 3.6, "lifetime_ps": 6.7, "percent_of_heat": 1.7}, {"branch": 2, "at": "q = (1/15, 0, 1/7)", "equivalent_wavevectors": 4, "frequency_cm-1": 17, "speed_km_per_s": 2.2, "lifetime_ps": 25, "percent_of_heat": 1.4}, {"branch": 3, "at": "q = (0, 0, 1/7)", "equivalent_wavevectors": 2, "frequency_cm-1": 19, "speed_km_per_s": 3.8, "lifetime_ps": 15, "percent_of_heat": 1.2}], "heat_capacity_weighted_anharmonic_linewidth_percent_of_frequency": 3.4, "that_linewidth_without_four_phonon_scattering_percent": 2.2, "cubic_forces_at_classical_thermal_displacements_percent_of_harmonic": 26, "four_phonon_percent_of_heat_carrying_phonons_scattering": 21, "tunnelling_percent_of_conductivity": 13}, "structure": {"cell": {"a": 4.052, "b": 13.069, "c": 9.968}, "sites": [["Pr", "4c", 0, 0.2522, 0.25], ["Yb", "4a", 0, 0, 0], ["Se", "4c", 0, 0.9153, 0.25], ["Se", "8f", 0, 0.3553, 0.5643]], "relaxed_in": "r²SCAN+rVV10", "starting_structure": "a measured one from the Crystallography Open Database"}, "ground_state": {"method": "r²SCAN+rVV10", "program": "our DFT code", "energy_above_hull_meV_per_atom": 31, "magnetic_order_without_the_4f_moments_of_Pr": "antiferromagnetic"}, "notes_on_the_results": {"notes": ["The forces are those of the antiferromagnetic state that was calculated, at 0 K. Its spins then have less symmetry than the crystal, so the fit averages the force constants over their domains, and misses the harmonic forces by 1.3%. Heat that the spins carry is left out, and so is their scattering of phonons. That scattering would lower the lattice's part, above all where the spins are disordered.", "In r²SCAN+rVV10 the crystal has no gap, or one of under 0.1 eV. Heat that electrons carry, which is most of a good metal's, is left out, and so is their scattering of phonons. In our test, InAs, InSb and black phosphorus, whose calculated gaps are under 0.1 eV, came within 13% of their measured conductivities. Cu, TiC and θ-TaN came within 15% of the lattice's part in published calculations that have that scattering, but W was 4 times as high. Al was about 2 to 3.5 times as high as published even without it. TiN, HfN, TaC and NbC, which were checked for their high values, were 4 to 9 times as high as published lattice parts.", "The conductivity would be 30% higher without four-phonon scattering, and 2% lower in the relaxation-time approximation.", "Our own correction for the longest sound waves, which phono3py's mesh samples poorly, gives 9% of the conductivity.", "The grains' walls are taken to scatter every phonon. The conductivity in grains includes 0.13 W/(m K) of tunnelling, which was calculated again with the walls' scattering added to the modes' widths. The values by axis within one grain include tunnelling.", "Tunnelling isn't calculated again for the mean values without four-phonon scattering and with one isotope of each element, but is held at 0.13 W/(m K).", "By the fitted force constants, the lowest optical mode at Γ is 52 cm⁻¹, moving the atoms mostly along a, with 74% of its kinetic energy on Yb and 26% on Se (26% on Se2); and the lowest mode of the waves that double the cell, at q = (0, 0, 1/2), is 30 cm⁻¹, moving the atoms mostly along b, with 39% of its kinetic energy on Se (28% on Se2 and 11% on Se1), 33% on Yb and 28% on Pr. Under 40 cm⁻¹ the fit can be off by tens of cm⁻¹, and can hide a weak instability. A mode can be low because its atoms are heavy, so these shares needn't show which atom is held most loosely.", "The fitted force constants give no imaginary phonon.", "Its stability wasn't tested further by a spectrum from frozen waves.", "The remaining notes are on the crystal's structure and ground state.", "With an open 4f shell on Yb, the crystal may really have a gap: in our tests r²SCAN left none in NaYbS₂, to which HSE06 gave 2.2 eV.", "Spin–orbit coupling takes the ground state's density of states at the Fermi level from 0.30 to 0.45 per eV per atom."]}, "run_times": {"this_property": ["Drawing of randomly displaced supercells: 2 s on 4 vCPUs (AMD EPYC).", "Our DFT code, r²SCAN+rVV10 single point, 66 runs (spin-polarised): from 2.1 min (60 atoms, 2×2×2 k-mesh) to 20 min (60 atoms, 36 k-points) on 16 vCPUs (AMD EPYC), summing to 8.4 h.", "Our DFT code, r²SCAN+rVV10 single point, 2 runs (100 atoms, 20 k-points, spin-polarised): 17 to 23 min each on 32 vCPUs.", "phono3py and FourPhonon, phonon Boltzmann transport with three-phonon scattering and randomly sampled four-phonon processes, after a fit of force constants to given forces (10 atoms, 1,050 three-phonon q-points): 6.0 min on 16 vCPUs (AMD EPYC).", "Together these used 157 vCPU-hours."]}}